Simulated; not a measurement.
{"formula": "Y2CoRhGa4", "space_group": "Amm2", "property": "plasma frequency and Fermi velocity", "method": {"name": "r²SCAN", "program": "The DFT code and BoltzTraP2 26.3.1", "known_error": "In our tests on 28 metals, its plasma frequencies missed the measured ones by 13% in the median and were mostly too high, most of all in the magnets Fe and FeSn, at 1.7 and 2.6 times the measured."}, "notes": ["BoltzTraP2 interpolated the bands from 1642 irreducible k-points. The sums over the Fermi surface are at 300 K, without spin–orbit coupling. The plasma frequency is Drude's, unscreened. All electrons are taken to have one mean free path λ, which isn't calculated. Correlations that make electrons heavier are left out.", "These are the figures of the magnetic order that is given, and can change much with that order.", "The remaining notes are on the crystal's structure and ground state.", "r²SCAN puts the magnetic metals Cr, Fe and Co too low in energy beside many of their compounds, so one that has been made can seem unstable, most of all where that element is among its competing phases.", "A non-collinear magnetic order, of which none was calculated, may be lower.", "r²SCAN can give a metal moments that are too large, or that the real one lacks, and can choose the wrong order."], "values": {"plasma_frequency_eV": 2.5, "rms_fermi_velocity_1e5_m_per_s": 2.52, "resistivity_times_mean_free_path_1e-16_ohm_m2": 22.6, "lowest_plasma_frequency_eV": 2.34, "highest_plasma_frequency_eV": 2.7, "resistivity_times_mean_free_path_along_best_axis_1e-16_ohm_m2": 18.8, "resistivity_times_mean_free_path_along_worst_axis_1e-16_ohm_m2": 25.9}, "structure": {"cell": {"a": 6.669, "b": 4.205, "c": 10.098}, "sites": [["Y", "2a", 0, 0, 0], ["Y", "2b", 0.5, 0, 0.1524], ["Co", "2a", 0, 0, 0.2873], ["Rh", "2b", 0.5, 0, 0.8711], ["Ga", "4c", 0.1887, 0, 0.7173], ["Ga", "4c", 0.2993, 0, 0.4333]], "relaxed_in": "r²SCAN", "starting_structure": "a calculated one from the Open Quantum Materials Database"}, "ground_state": {"method": "r²SCAN", "program": "dft", "energy_above_hull_meV_per_atom": 54, "magnetic_order": "antiferromagnetic"}, "notes_on_the_results": {"notes": ["The plasma frequency is 2.70 eV along c, 2.44 along b and 2.34 along a, with a root mean square of 2.50. On their own k-mesh, these sums have 0.67 states per eV and atom at the Fermi level.", "The resistivity times λ is 18.8 × 10⁻¹⁶ Ω m² along c, 24.4 along b and 25.9 along a, with a harmonic mean of 22.6."]}, "run_times": {"this_property": ["r²SCAN single point with band energies, 9 runs (16 atoms, 378 k-points, spin-polarised): from 1.7 min (bands at 84 k-points) to 4.4 min (bands at 600 k-points) on 16 vCPUs (AMD EPYC), summing to 29 min.", "BoltzTraP2, band interpolation and Boltzmann transport, 4 runs (16 atoms, 16 bands): from 5 s (84 irreducible k-points) to 20 s (1,642 irreducible k-points) on 4 vCPUs (AMD EPYC), summing to 39 s.", "Together these used 7.7 vCPU-hours."]}}